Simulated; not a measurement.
{"formula": "ZrMn2Si2", "space_group": "I4/mmm", "property": "magnetocrystalline anisotropy and orbital moments", "method": {"name": "r²SCAN with spin–orbit coupling, in the projected form, by second variation, summed by tetrahedra", "program": "dft", "known_error": "On 20 ferromagnetic metals in our tests, given their measured structures and orders, it had the measured easy direction for 16 and the anisotropy constant within a factor of two for 10, but another order can reverse its sign. r²SCAN has no unique form for spins that can tilt. On 60 random magnets with small cells, in the DFT code but with smearing, older PAW data and coarser k-meshes, the spin–orbit part in its multicollinear form, which we trust less, differed from the projected form's by a median of 21%, and had the other sign for 6. In the projected form, second variation came within 10% of self-consistent runs for 56 of the 58 of those that had both."}, "notes": ["The anisotropy field is 2K/M, the magnetic hardness is √(K/μ₀M²), and the bound on the energy product is for a coercivity as large as that field.", "The anisotropy is for 0 K, and includes the dipolar energy. We haven't tested the orbital moments against measurements.", "The remaining notes are on the crystal's structure and ground state.", "r²SCAN can give a metal moments that are too large, or that the real one lacks, and can choose the wrong order."], "values": {"anisotropy_constant_MJ_per_m3": 0.6, "anisotropy_energy_meV_per_magnetic_atom": 0.14, "easy_axis": "c", "direction_is_clear_of_the_k_point_error": true, "anisotropy_field_T": 2.1, "magnetic_hardness_parameter": 1.22, "bound_on_the_energy_product_kJ_per_m3": 100, "spin_magnetisation_T": 0.71, "orbital_moments_μB": {"spins along c": {"Zr": -0.003, "Mn": 0.021}, "spins along a": {"Zr": -0.012, "Mn": 0.026}}}, "structure": {"cell": {"a": 3.725, "c": 10.435}, "sites": [["Zr", "2a", 0, 0, 0], ["Mn", "4d", 0, 0.5, 0.25], ["Si", "4e", 0, 0, 0.3883]], "relaxed_in": "r²SCAN", "starting_structure": "a calculated one from the Open Quantum Materials Database"}, "ground_state": {"method": "r²SCAN", "program": "dft", "energy_above_hull_meV_per_atom": 0, "magnetic_order": "ferromagnetic"}, "notes_on_the_results": {"notes": ["Spin–orbit coupling is added to the collinear state by second variation. In r²SCAN the spin moments within atomic spheres are Zr −0.13, Mn 2.31, Si −0.06 μB.", "The easy axis is c. Spins at right angles to it, along a, cost 0.136 meV per magnetic atom more, so K = 0.60 MJ/m³, to within about 0.03 from the k-points and how they are summed.", "In meV per magnetic atom, the energy along a less that along c is made of +0.211 from spin–orbit coupling in second variation with smearing, −0.012 from removing the smearing and −0.063 from the dipolar fields between the atoms (without a sample's shape). Half the change in each element's spin–orbit energy is Zr +0.001, Mn +0.208, Si +0.000. That splits what two elements cause together equally between them, and would add up to the first part if second order were exact.", "Orbital moments are means over a site's atoms, projected on orthogonalised (Löwdin) atomic orbitals, in second variation, and positive where parallel to the atom's spin.", "The dipolar part is summed over the spin density of the run without spin–orbit coupling. It leaves out each atom's field on itself, taking an atom to be all the points that lie nearest to it. With touching spheres as the atoms, it would be −0.061 meV per magnetic atom, in place of −0.063.", "In its projected form, r²SCAN sees the spin density only along the direction that is being tested, so a tilt of the spins away from that direction has no exchange field.", "The finest k-mesh has 4,096 points. The directions' energies are summed on it by tetrahedra, which have no smearing but converge more slowly with the k-mesh. The density, the spin and orbital moments and the elements' shares have a Gaussian smearing of 0.1 eV. The PAW data and the cutoff, of 528 eV, are the defaults of the DFT code."]}, "run_times": {"this_property": ["r²SCAN single point (5 atoms, 512 k-points, spin-polarised): 16 s on 4 vCPUs (Intel Xeon).", "NumPy and SciPy, dipolar sum over the spin density: 3 s on 4 vCPUs (Intel Xeon).", "r²SCAN single point with force-theorem magnetic anisotropy, continued from the converged state, 2 runs (5 atoms, 512 k-points, spin-polarised): 48 s and 2.1 min (4,096-point k-mesh for the non-self-consistent bands) on 4 vCPUs (Intel Xeon).", "Together these used 13 vCPU-minutes."]}}